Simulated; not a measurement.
{"material": "amorphous Si₅₀Se₅₀", "nominal_atomic_percent": {"Se": 50.0, "Si": 50.0}, "how_its_cells_were_made": "A learned potential (a NEP) cooled 6 melts of about 100 atoms (starting temperature 1200 K) at 0.7 K/ps, under 0.3 GPa, and another, PET-MAD, annealed them. VASP, in r²SCAN+rVV10 without spin, then relaxed each glass's atoms and volume at 0 K. The melts were cooled under a load, which was chosen to bring six trial glasses near their measured densities. So fast a quench leaves more disorder than a real glass has, and the composition may really crystallise or unmix.", "cell": "Number 1 of 6. One cell's values scatter about the glass's.", "atoms_in_the_cell": {"Se": 50, "Si": 50}, "structure": {"method": "A learned potential's quench, last relaxed in r²SCAN+rVV10 by our DFT code.", "cubic_cell_side_angstrom": 14.158, "positions_angstrom": {"Se": [[8.12, 3.76, 13.23], [1.42, 13.24, 0.21], [11.5, 10.52, 7.54], [12.46, 11.72, 0.39], [9.94, 0.55, 7.98], [4.94, 10.44, 4.46], [4.04, 5.48, 3.45], [0.93, 10.53, 9.42], [12.48, 6.52, 12.95], [11.76, 13.78, 11.18], [9.3, 5.65, 1.99], [5.96, 5.98, 7.35], [7.18, 10.79, 11.17], [2.56, 8.02, 6.81], [6.7, 7.61, 4.16], [12.4, 3.25, 7.25], [2.36, 13.76, 11.09], [2.07, 12.3, 3.8], [7.5, 2.81, 6.29], [11.32, 3.54, 14.04], [6.35, 3.04, 2.48], [7.51, 3.08, 9.84], [4.89, 14.08, 5.86], [4.27, 11.26, 12.95], [7.57, 11.62, 6.41], [6.96, 10.93, 1.46], [1.06, 6.87, 9.96], [9.3, 8.59, 13.32], [4.33, 11.37, 8.39], [0.3, 2.4, 12.44], [12.76, 0.66, 1.21], [8.6, 13.93, 3.37], [3.66, 1.91, 13.99], [12.13, 5.38, 4.14], [11.42, 1.69, 4.24], [7.25, 6.68, 10.97], [13.88, 10.39, 5.12], [0.7, 9.08, 0.74], [10.01, 7.78, 9.63], [0.81, 6.95, 3.95], [6.27, 6.5, 0.6], [4.86, 13.62, 2.24], [0.32, 3.79, 1.94], [4.15, 4.58, 10.08], [11.94, 8.25, 1.82], [6.43, 14.12, 9.16], [12.96, 6.9, 7.54], [10.31, 10.64, 4.28], [7.13, 0.21, 14.0], [11.11, 4.05, 10.66]], "Si": [[4.26, 5.4, 12.23], [11.18, 3.63, 5.36], [13.39, 2.63, 0.3], [1.54, 5.32, 0.75], [8.65, 13.67, 9.57], [5.09, 4.76, 1.56], [11.75, 7.08, 5.63], [2.49, 6.76, 2.38], [10.88, 11.68, 11.68], [2.15, 11.96, 12.57], [5.4, 6.42, 9.53], [9.3, 6.6, 5.84], [5.85, 12.73, 7.44], [8.85, 2.58, 8.09], [9.38, 0.02, 13.7], [9.65, 0.57, 11.47], [1.44, 8.88, 4.99], [2.84, 10.12, 3.53], [10.01, 9.15, 2.58], [5.9, 10.03, 9.39], [6.53, 5.41, 12.71], [9.61, 1.82, 2.82], [12.63, 10.37, 12.64], [10.68, 1.52, 0.78], [3.43, 4.19, 14.05], [8.9, 7.3, 3.55], [10.64, 4.08, 8.43], [7.25, 7.63, 6.4], [4.72, 9.16, 14.01], [11.59, 8.49, 13.7], [1.9, 0.81, 12.97], [9.59, 9.76, 8.51], [9.06, 10.3, 0.77], [8.41, 3.86, 3.1], [11.82, 9.48, 5.52], [7.06, 13.23, 1.79], [9.14, 11.41, 10.11], [4.3, 12.6, 4.2], [10.77, 6.42, 7.98], [3.85, 7.79, 12.28], [7.45, 9.65, 7.59], [10.27, 12.02, 13.91], [0.45, 7.04, 13.69], [1.56, 7.95, 11.92], [4.32, 8.41, 10.05], [9.19, 2.93, 11.34], [8.93, 4.31, 5.34], [2.18, 8.63, 8.99], [2.95, 8.9, 1.44], [0.74, 10.19, 11.74]]}}, "density": {"method": "The volume that VASP's r²SCAN+rVV10 gave after the learned potential's quench.", "known_error": "It was about 4% under the measured density in 32 chalcogenide glasses and films.", "g_per_cm3": 3.13}, "thermal_conductivity": {"method": "Calculated by the harmonic theory of Allen and Feldman, in r²SCAN+rVV10 without spin, by our plane-wave PAW DFT code. That relaxed the cell's atoms again at its volume, to 0.003 eV/Å, and found its force constants by perturbation theory, at 300 eV and Γ. They were interpolated to 4×4×4 wavevectors. The long-ranged forces of the Born charges are left out in this cell, where the filled and empty levels at that k-point, which may be a defect's, lie within 0.5 eV, and the levels there are smeared by 0.05 eV. A mode's diffusivity sums its couplings to the others by the heat flux, and we gave that sum's delta function a Gaussian's standard deviation of 0.62 meV, which is four spacings of the lower half of the modes. The modes have Bose–Einstein statistics, and the structure is frozen at every temperature. Anharmonicity, the long free paths of sound waves, any electrons' heat and a film's interfaces are left out.", "known_error": "It usually reads low, and it failed its check on changes. For about 35 chalcogenide glasses and films at room temperature, it gave a median of about 0.75 of the measured value, and 0.6 to 1.15 for eight in ten. Most bulk selenides read about 0.7, as did Ge₂Sb₂Te₅, the best-measured film, while one laboratory's films and two Te-rich glasses mostly read high. It followed the changes among bulk Ge–Ga–Se glasses, but among like tellurides it did worse than assuming none. Other temperatures are unchecked, and many such glasses soften or crystallise below 600 K.", "at_300_k_w_per_m_k": 0.209, "along_x_y_and_z_at_300_k_w_per_m_k": [0.193, 0.218, 0.214], "by_temperature_w_per_m_k": {"100 K": 0.162, "150 K": 0.184, "200 K": 0.196, "250 K": 0.204, "300 K": 0.209, "400 K": 0.214, "500 K": 0.217, "600 K": 0.218}}, "run_times": ["r²SCAN+rVV10 relaxation, perturbation theory and Allen–Feldman sums in our DFT code (100 atoms): 715 s on 16 vCPUs (AMD EPYC)."]}